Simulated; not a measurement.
{"series": "cyclo[CH(O)CH2CH2CHCHCH2CH2CH]*, on the clean faces of conductors", "what_changes": "the face", "about": "These values are gathered from the members' own records, and the series may have further members that aren't given here. A pair of members is compared in the methods that have both. The methods disagree on it if two put it in opposite orders, each by more than any stated margin, and it's otherwise too close to tell if one is within that margin. Signs are counted likewise. A percentage is null where the mean size is within the margin. Agreement between methods doesn't show that they're right.", "quantities": [{"quantity": "the energy of H2O(g) + 8 CH4(g) → cyclo[CH(O)CH2CH2CHCHCH2CH2CH]* + 11 H2(g), in eV", "methods_and_checks": ["Plane-wave PAW DFT. rev-vdW-DF2 made the structures and vibrations, from starts that learned potentials proposed, and r²SCAN+rVV10, optB88-vdW and RPBE are single points on those structures. optB88-vdW is close kin to rev-vdW-DF2, so their agreement shows little, and RPBE has no dispersion, so it binds large fragments too weakly. A star marks what is adsorbed. Each fragment is alone in its cell on a clean face, where a film that grows is crowded and rough. Energies are electronic, with no zero-point energy unless they say so. Against 9 binding energies of H, O and small molecules on Ru, Rh and Ir, derived from measurements, the mean absolute error was 0.33 eV (29% of the mean size) in rev-vdW-DF2, 0.49 (43%) in r²SCAN+rVV10, 0.33 (29%) in optB88-vdW and 0.29 (25%) in RPBE. In rev-vdW-DF2, all of them were too strong. RPBE's error is mostly that of NH₃ and two alkanes, which it binds too weakly or not at all. In rev-vdW-DF2, 7 differences between them of over 0.2 eV (0.61 on average) were 25% off, and 100% had the right sign. So rev-vdW-DF2 missed our pass mark (0.2 eV and 25%, with differences under 50% off and 85% right in sign). Trends between faces are barely tested. No measured case had a halogen, a precursor or a large ligand, or was on Mo or a compound."], "members": [{"member": "Cu(111)", "rev-vdW-DF2": 8.17, "r²SCAN+rVV10": 8.81, "optB88-vdW": 7.97, "RPBE": 10.9}, {"member": "Ir(100)", "note": "In DFT 1 of its 5 starts didn't stay whole, and the lowest of those became cyclo[CCH(O)CH2CH2CHCHCH2CH2]* + H*, so this minimum may be a high and short-lived one, whose energy is no guide to how strongly the face binds it.", "rev-vdW-DF2": 6.19, "r²SCAN+rVV10": 6.61, "optB88-vdW": 6.26, "RPBE": 9.87}, {"member": "Ir(111)", "note": "In DFT 1 of its 5 starts didn't stay whole, and the lowest of those became cyclo[CCH2CH2CH(O)CHCH2CH2CH]* + H*, so this minimum may be a high and short-lived one, whose energy is no guide to how strongly the face binds it.", "rev-vdW-DF2": 6.78, "r²SCAN+rVV10": 7.33, "optB88-vdW": 6.83, "RPBE": 10.5}, {"member": "Ir(211)", "rev-vdW-DF2": 5.63, "r²SCAN+rVV10": 6.24, "optB88-vdW": 5.62, "RPBE": 8.91}, {"member": "Pt(111)", "rev-vdW-DF2": 7.3, "r²SCAN+rVV10": 7.82, "optB88-vdW": 7.27, "RPBE": 10.89}, {"member": "Rh(100)", "rev-vdW-DF2": 6.4, "r²SCAN+rVV10": 6.84, "optB88-vdW": 6.43, "RPBE": 10.07}, {"member": "Rh(111)", "rev-vdW-DF2": 6.93, "r²SCAN+rVV10": 7.46, "optB88-vdW": 6.86, "RPBE": 10.5}, {"member": "Rh(211)", "rev-vdW-DF2": 6.3, "r²SCAN+rVV10": 6.9, "optB88-vdW": 6.3, "RPBE": 9.64}, {"member": "Ru(0001)", "rev-vdW-DF2": 6.19, "r²SCAN+rVV10": 6.75, "optB88-vdW": 6.34, "RPBE": 9.89}], "agreement": {"margin": 0.05, "all methods but RPBE": {"on_each_member's_sign": {"agree": 9, "disagree": 0}, "on_each_pair's_order": {"agree": 31, "disagree": 1, "too_close_to_tell": 4}}, "all methods": {"on_each_member's_sign": {"agree": 9, "disagree": 0}, "on_each_pair's_order": {"agree": 30, "disagree": 3, "too_close_to_tell": 3}}, "r²SCAN+rVV10 against rev-vdW-DF2": {"on_each_member's_sign": {"agree": 9, "disagree": 0}, "on_each_pair's_order": {"agree": 34, "disagree": 1, "too_close_to_tell": 1}, "mean_difference": 0.541, "mean_absolute_difference_as_percent_of_the_mean_size": 8.1, "mean_absolute_difference_in_changes_between_members_as_percent_of_their_mean_size": 10.2}, "optB88-vdW against rev-vdW-DF2": {"on_each_member's_sign": {"agree": 9, "disagree": 0}, "on_each_pair's_order": {"agree": 32, "disagree": 0, "too_close_to_tell": 4}, "mean_difference": -0.00111, "mean_absolute_difference_as_percent_of_the_mean_size": 1.0, "mean_absolute_difference_in_changes_between_members_as_percent_of_their_mean_size": 13.1}, "RPBE against rev-vdW-DF2": {"on_each_member's_sign": {"agree": 9, "disagree": 0}, "on_each_pair's_order": {"agree": 31, "disagree": 2, "too_close_to_tell": 3}, "mean_difference": 3.48, "mean_absolute_difference_as_percent_of_the_mean_size": 52.2, "mean_absolute_difference_in_changes_between_members_as_percent_of_their_mean_size": 38.8}}}]}